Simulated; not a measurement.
{"material": "amorphous Al₅₆P₂₄Si₁₃La₇ oxide", "nominal_atomic_percent": {"Al": 19.96, "La": 2.5, "O": 64.35, "P": 8.56, "Si": 4.63}, "how_its_cells_were_made": "The learned potential PET-MAD-S 1.6 cooled 6 melts of about 100 atoms (starting temperature 3700 to 4500 K) at 81 to 98 K/ps, with its pressure corrected to DFT's, to 45% of their starting temperature, and then to 300 K in a few ps. VASP, in r²SCAN+rVV10 without spin, then relaxed each glass's atoms and volume at 0 K. Springs kept the hot anions from pairing. So fast a quench leaves more disorder than a real glass has, and the composition may really crystallise or unmix.", "cell": "Number 2 of 6. One cell's values scatter about the glass's.", "atoms_in_the_cell": {"Al": 20, "La": 3, "O": 65, "P": 9, "Si": 4}, "structure": {"method": "A learned potential's quench, last relaxed in r²SCAN+rVV10 by our DFT code.", "cubic_cell_side_angstrom": 10.779, "positions_angstrom": {"Al": [[9.59, 7.02, 5.22], [0.05, 0.73, 8.27], [2.09, 3.16, 8.63], [0.55, 5.1, 3.05], [5.06, 6.13, 7.51], [5.44, 9.51, 4.07], [2.17, 4.77, 0.26], [7.89, 9.7, 9.28], [2.22, 10.36, 8.58], [9.1, 0.37, 3.21], [10.05, 3.85, 9.87], [1.98, 7.52, 1.4], [4.91, 3.74, 9.6], [10.53, 10.49, 5.39], [1.83, 7.29, 4.35], [7.25, 3.19, 0.5], [4.44, 5.55, 4.35], [1.53, 10.09, 3.22], [9.11, 2.16, 5.89], [0.56, 8.08, 7.1]], "La": [[7.67, 6.25, 0.03], [5.68, 1.98, 3.49], [5.58, 0.73, 7.09]], "O": [[9.77, 3.93, 6.31], [6.41, 10.77, 9.39], [4.33, 10.69, 0.18], [2.9, 8.92, 9.43], [2.52, 10.62, 1.88], [3.23, 4.16, 9.67], [5.96, 0.16, 4.92], [3.41, 10.24, 7.16], [2.6, 6.64, 10.57], [0.81, 9.82, 7.57], [8.78, 4.2, 0.22], [10.6, 6.31, 6.68], [3.29, 1.89, 3.24], [9.79, 4.27, 2.87], [9.97, 2.36, 8.89], [4.87, 1.97, 9.44], [7.53, 2.32, 9.77], [8.27, 3.0, 4.47], [5.38, 4.38, 7.98], [8.46, 6.63, 3.91], [7.85, 1.97, 7.17], [9.64, 10.05, 0.73], [7.96, 10.03, 2.44], [1.32, 5.8, 1.62], [5.71, 7.5, 6.52], [0.61, 10.45, 9.9], [9.57, 8.62, 9.51], [7.41, 9.04, 0.15], [1.68, 3.83, 3.59], [6.55, 8.22, 3.91], [4.25, 4.03, 3.5], [3.6, 8.48, 1.28], [8.98, 0.21, 8.73], [1.3, 7.26, 8.52], [9.11, 1.91, 2.37], [6.16, 5.78, 4.34], [8.89, 0.55, 4.92], [8.99, 7.78, 1.58], [6.69, 6.55, 2.06], [2.96, 3.65, 1.43], [1.74, 1.34, 8.63], [10.24, 8.67, 5.7], [0.7, 8.33, 0.41], [0.32, 6.36, 4.25], [6.72, 6.67, 8.49], [6.06, 4.4, 10.72], [8.21, 7.05, 6.45], [2.04, 8.04, 5.99], [10.51, 1.15, 6.54], [10.67, 10.52, 3.43], [7.32, 9.02, 7.74], [4.21, 5.21, 6.09], [3.2, 6.49, 3.75], [3.91, 9.15, 4.76], [3.79, 6.82, 8.43], [0.93, 3.81, 10.24], [6.19, 1.67, 0.98], [1.11, 4.3, 7.59], [9.7, 5.04, 8.6], [4.97, 10.24, 2.5], [7.37, 3.61, 2.31], [5.4, 2.74, 5.79], [3.32, 2.86, 7.31], [1.69, 10.41, 5.01], [1.56, 8.36, 2.97]], "P": [[7.07, 7.58, 7.25], [3.84, 9.96, 1.47], [8.44, 9.13, 1.31], [10.6, 9.28, 10.46], [2.65, 7.43, 9.21], [6.99, 6.79, 3.53], [8.69, 3.25, 3.02], [10.5, 4.85, 7.28], [2.96, 3.33, 2.93]], "Si": [[4.51, 3.71, 6.7], [2.81, 9.52, 5.82], [5.58, 0.91, 10.44], [8.46, 1.77, 8.65]]}}, "density": {"method": "The volume that VASP's r²SCAN+rVV10 gave after the learned potential's quench.", "known_error": "It was 4% from the measured density (root mean square) in 45 oxide glasses and dense films.", "g_per_cm3": 3.17}, "thermal_conductivity": {"method": "Calculated by the harmonic theory of Allen and Feldman, in r²SCAN+rVV10 without spin, by our plane-wave PAW DFT code. That relaxed the cell's atoms again at its volume, to 0.003 eV/Å, and found its force constants by perturbation theory, at 500 eV and Γ. They were interpolated to 4×4×4 wavevectors, with the long-ranged forces of the Born charges. A mode's diffusivity sums its couplings to the others by the heat flux, and we gave that sum's delta function a Gaussian's standard deviation of 1.5 meV, which is four spacings of the lower half of the modes. The modes have Bose–Einstein statistics, and the structure is frozen at every temperature. Anharmonicity, the long free paths of sound waves, any electrons' heat and a film's interfaces are left out.", "known_error": "It usually reads low, and it failed its check on films. For about 55 bulk oxide glasses at room temperature, it gave a median 0.8 of the measured value, and 0.65 to 1.1 for eight in ten. About a quarter of those were measured as diffusivities, which we multiplied by our own heat capacities. For 19 oxide and nitride films the median was 0.8 too, but that range was 0.5 to 1.6, and it predicted the changes between one laboratory's films no better than assuming none. In–Zn and In–Ga–Zn oxides read 0.45 to 0.75, and no oxide of Hf or Zr could be checked. Other temperatures are nearly unchecked, and the cold values can be much lower still, as Si₃N₄'s was at 100 K.", "at_300_k_w_per_m_k": 0.862, "along_x_y_and_z_at_300_k_w_per_m_k": [0.845, 0.821, 0.921], "by_temperature_w_per_m_k": {"100 K": 0.392, "150 K": 0.567, "200 K": 0.698, "250 K": 0.792, "300 K": 0.862, "400 K": 0.955, "500 K": 1.01, "600 K": 1.04}}, "dielectric_response": {"method": "Perturbation theory in r²SCAN+rVV10 by our DFT code, on a shifted 2×2×2 mesh, with the ions' part from the harmonic modes at Γ. One soft mode can dominate that part in a cell.", "known_error": "These weren't themselves checked against measurements. In 356 oxide cells both constants were a median 2% above those of a method in VASP, whose static constant erred by about 25% against measured oxides. That one was 1.6 to 1.8 times too high for five of nine films with much La or Zr, and only 0.4 to 0.6 of the four highest measured constants, those of Nb₂O₅, SrTa₂O₆, LaLuO₃ and a bismuth borate.", "electronic_dielectric_constant": 2.63, "static_dielectric_constant": 7.22, "mean_born_charges_e": {"Al": 2.84, "La": 3.92, "O": -1.73, "P": 3.48, "Si": 3.09}}, "run_times": ["r²SCAN+rVV10 relaxation, perturbation theory with a field and Allen–Feldman sums in our DFT code (101 atoms): 372 s on 16 vCPUs (AMD EPYC)."]}